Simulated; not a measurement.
{"formula": "Na2In2SiS6", "space_group": "Cc", "property": "dielectric response", "method": {"name": "r²SCAN perturbation theory, at 0 K", "program": "dft", "known_error": "In our tests against measurements, in r²SCAN, electronic permittivities of main-group and closed-shell compounds were typically 4% too high (65 crystals), and static ones under 20 were 4% off (85, mostly measured at room temperature)."}, "notes": ["The indices and the reflectance, at normal incidence, hold well below the gap and above the vibrations, and the polarisability is by Clausius and Mossotti's relation. A single permittivity is a mean over directions, and the single index and the reflectance follow from the mean electronic permittivity. The principal indices are listed lowest first, and the birefringence is their spread.", "Tensors have x along a and y in the plane of a and b, and a Born tensor is that of the atom at its site's listed position, with a row for each direction of the field. An element's sites are numbered in the structure's order.", "The listed frequencies are harmonic, at Γ and transverse, with each degenerate set given once. Stability away from Γ wasn't calculated.", "The static permittivity is for a cell that keeps its shape, so it leaves out any part from a piezoelectric strain.", "The remaining notes are on the crystal's structure and ground state.", "The gap in r²SCAN is typically 20 to 30% too narrow, by our tests."], "structure": {"cell": {"a": 12.023, "b": 7.901, "c": 12.318, "beta": 108.26}, "sites": [["Na", "4a", 0, 0.0718, 0], ["Na", "4a", 0.2199, 0.2915, 0.6811], ["In", "4a", 0.0433, 0.4116, 0.3175], ["In", "4a", 0.3606, 0.0524, 0.0157], ["Si", "4a", 0.2978, 0.2176, 0.2592], ["S", "4a", 0.0235, 0.279, 0.4901], ["S", "4a", 0.2235, 0.0071, 0.3188], ["S", "4a", 0.2243, 0.2354, 0.079], ["S", "4a", 0.256, 0.4432, 0.3359], ["S", "4a", 0.421, 0.2045, 0.6333], ["S", "4a", 0.4841, 0.2181, 0.3083]], "relaxed_in": "r²SCAN", "starting_structure": "a measured one from the Crystallography Open Database"}, "values": {"static_permittivity": 7.64, "electronic_permittivity": 4.16, "ionic_permittivity": 3.48, "refractive_index": 2.04, "principal_refractive_indices": [1.95, 2.037, 2.128], "birefringence": 0.178, "reflectance_below_the_gap": 0.117, "electronic_polarisability_Å3_per_formula_unit": 34.0, "static_permittivity_tensor": [[8.33, 0, -0.81], [0, 6.5, 0], [-0.81, 0, 8.08]], "electronic_permittivity_tensor": [[4.29, 0, -0.18], [0, 3.8, 0], [-0.18, 0, 4.39]], "born_charges_e": [{"site": "Na1", "mean": 1.22, "tensor": [[1.18, 0.05, 0.23], [-0.19, 1.33, -0.07], [0.15, 0.12, 1.14]]}, {"site": "Na2", "mean": 1.14, "tensor": [[1.14, -0.16, 0.01], [-0.28, 1.22, -0.06], [0.07, -0.1, 1.07]]}, {"site": "In1", "mean": 2.66, "tensor": [[3.08, -0.34, -0.21], [-0.78, 1.97, -0.13], [-0.05, -0.1, 2.92]]}, {"site": "In2", "mean": 2.6, "tensor": [[2.54, -0.06, -0.2], [0, 2.14, 0.2], [-0.65, -0.27, 3.13]]}, {"site": "Si", "mean": 2.62, "tensor": [[2.61, -0.72, -0.79], [-0.45, 2.36, 0.22], [-0.32, -0.66, 2.88]]}, {"site": "S1", "mean": -1.77, "tensor": [[-1.9, 0.26, 0.39], [0.33, -1.46, 0.18], [0.49, 0.17, -1.94]]}, {"site": "S2", "mean": -1.66, "tensor": [[-1.31, -0.11, 0.1], [-0.13, -1.7, 0.49], [0.16, 0.63, -1.97]]}, {"site": "S3", "mean": -1.66, "tensor": [[-1.42, 0.36, 0.46], [0.33, -1.08, -0.19], [0.36, -0.09, -2.49]]}, {"site": "S4", "mean": -1.76, "tensor": [[-2.29, 0.72, 0.33], [0.74, -1.78, -0.32], [0.12, -0.14, -1.22]]}, {"site": "S5", "mean": -1.69, "tensor": [[-1.34, -0.12, -0.11], [-0.15, -1.5, -0.11], [-0.17, -0.19, -2.23]]}, {"site": "S6", "mean": -1.69, "tensor": [[-2.29, 0.56, -0.19], [0.58, -1.5, 0], [-0.15, -0.01, -1.3]]}], "infrared_active_frequencies_cm-1": [43, 43, 51, 58, 64, 65, 70, 72, 74, 85, 90, 92, 94, 95, 100, 104, 104, 114, 117, 125, 125, 149, 151, 154, 156, 157, 170, 173, 173, 187, 192, 202, 207, 208, 211, 224, 224, 248, 249, 266, 267, 285, 290, 294, 296, 304, 304, 310, 314, 316, 321, 324, 325, 326, 330, 395, 401, 491, 492, 522, 539, 546, 553], "permittivity_that_each_adds": [0.02, 0.06, 0.07, 0.02, 0.15, 0.0, 0.05, 0.1, 0.03, 0.01, 0.0, 0.02, 0.22, 0.0, 0.11, 0.01, 0.06, 0.0, 0.0, 0.17, 0.04, 0.08, 0.09, 0.2, 0.07, 0.11, 0.06, 0.11, 0.02, 0.01, 0.08, 0.09, 0.04, 0.05, 0.0, 0.01, 0.2, 0.03, 0.01, 0.13, 0.09, 0.08, 0.02, 0.1, 0.0, 0.05, 0.08, 0.06, 0.01, 0.05, 0.06, 0.0, 0.02, 0.01, 0.0, 0.0, 0.0, 0.06, 0.09, 0.11, 0.03, 0.03, 0.0], "other_optical_frequencies_cm-1": [], "highest_polar_longitudinal_frequency_cm-1": 556}, "ground_state": {"method": "r²SCAN", "program": "dft", "energy_above_hull_meV_per_atom": 0, "magnetic_order": "none"}, "notes_on_the_results": {"notes": ["Of the 3.48 that the ions add to the mean permittivity, 0.22 comes from the vibration at 94 cm⁻¹ (kinetic energy 57% S, 18% In and 17% Na). The lowest vibration that adds 0.1 or more is at 64 cm⁻¹ (39% S, 32% In and 27% Na), and adds 0.15. The polar vibrations' mean frequency, weighted by what each adds and taken over inverse squares, is 125 cm⁻¹. That leaves out those under 51 cm⁻¹, which together add only 0.08.", "The lowest optical vibration's kinetic energy is 38% S, 30% Na and 30% In, and the highest one's 62% Si and 37% S."]}, "run_times": {"this_property": ["r²SCAN DFPT Γ-point phonons, permittivity and Born charges with their ground state (22 atoms, 30 k-points, further k-points of its own for the field's response): 7 s on one H100 GPU."]}}